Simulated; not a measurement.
{"series": "Films of Mg (space group P6_3/mmc) with diffuse faces", "what_changes": "the face and the current's direction", "about": "These values are gathered from the members' own records, and the series may have further members that aren't given here. A pair of members is compared in the methods that have both. The methods disagree on it if two put it in opposite orders, each by more than any stated margin, and it's otherwise too close to tell if one is within that margin. Signs are counted likewise. A percentage is null where the mean size is within the margin. Agreement between methods doesn't show that they're right.", "quantities": [{"quantity": "the resistivity at 10 nm and 295 K, in µΩ cm", "methods_and_checks": ["Plane-wave PAW DFT, on perfect crystals, each at its functional's own 0 K lattice. Each film or square line is a flawless single crystal at 295 K, with the bulk's bands, and with walls that are assumed to scatter every electron diffusely. Grain boundaries, liners, surface states and confinement are left out, so the narrowest widths only show that model's limit. It's solved in the relaxation-time approximation, in which each state takes the transport time of the nearest patch of the Fermi surface in the bulk's full Boltzmann solution for scattering by phonons. A mean is over 192 evenly spread orientations, as for long grains in series. This model passed its lab check on elemental metals' films. With diffuse faces the main method differed from 16 measured rises in resistivity of thin single-crystal films, of 6 elemental metals and nearly all from one laboratory, by 39% on average (12 too low), where our limit for passing is 50%, and gave about half of the one magnet's. It differed from 12 less certain values by a factor of 1.5 on average. An earlier study of this model missed a stricter limit on more films. Lines are unchecked. No compound has a firm check. The indices count a conventional cell whose a, b and c are 3.18, 3.18 and 5.16 Å."], "members": [{"member": "(0001), with the current along [11-20]", "r²SCAN": 7.59, "PBEsol": 7.13, "RPBE": 7.66}, {"member": "(0001), with the current at right angles to [11-20]", "r²SCAN": 7.59, "PBEsol": 7.13, "RPBE": 7.66}, {"member": "(10-10), with the current along [-12-10]", "r²SCAN": 8.59, "PBEsol": 7.87, "RPBE": 8.43}, {"member": "(10-10), with the current at right angles to [-12-10]", "r²SCAN": 7.22, "PBEsol": 6.74, "RPBE": 7.11}, {"member": "(11-20), with the current along [0001]", "r²SCAN": 7.4, "PBEsol": 6.87, "RPBE": 7.23}, {"member": "(11-20), with the current at right angles to [0001]", "r²SCAN": 9.77, "PBEsol": 8.72, "RPBE": 9.2}, {"member": "(10-11), with the current along [-12-10]", "r²SCAN": 8.79, "PBEsol": 8.0, "RPBE": 8.53}, {"member": "(10-11), with the current at right angles to [-12-10]", "r²SCAN": 8.5, "PBEsol": 7.7, "RPBE": 8.09}], "agreement": {"margin": 0.09, "all methods": {"on_each_member's_sign": {"agree": 8, "disagree": 0}, "on_each_pair's_order": {"agree": 26, "disagree": 0, "too_close_to_tell": 2}}, "PBEsol against r²SCAN": {"on_each_member's_sign": {"agree": 8, "disagree": 0}, "on_each_pair's_order": {"agree": 26, "disagree": 0, "too_close_to_tell": 2}, "mean_difference": -0.661, "mean_absolute_difference_as_percent_of_the_mean_size": 8.1, "mean_absolute_difference_in_changes_between_members_as_percent_of_their_mean_size": 24.2}, "RPBE against r²SCAN": {"on_each_member's_sign": {"agree": 8, "disagree": 0}, "on_each_pair's_order": {"agree": 26, "disagree": 0, "too_close_to_tell": 2}, "mean_difference": -0.192, "mean_absolute_difference_as_percent_of_the_mean_size": 2.8, "mean_absolute_difference_in_changes_between_members_as_percent_of_their_mean_size": 25.6}}}]}